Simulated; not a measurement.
{"formula": "Li2ZnBr4", "space_group": "Pnma", "property": "lattice thermal conductivity", "of": {"temperature_K": 300}, "method": {"name": "the phonons' Boltzmann equation with three-phonon, four-phonon and isotope scattering, and wave-like tunnelling between branches, on forces from r²SCAN", "program": "The DFT code, phono3py 4.13 and FourPhonon 1.3, with our own scripts for the force constants", "known_error": "In our tests near 300 K, some in PBEsol, crystals that were too anharmonic for this method or had imaginary modes came out at 0.3 to 4 times the measured value."}, "notes": ["An element's sites are numbered in the order in which the structure lists them.", "Wavevectors q are in the reciprocal axes of the conventional cell.", "The remaining notes are on the crystal's structure and ground state.", "The gap of a halide in r²SCAN is typically 25 to 35% too narrow, by our tests."], "caution": "Some of these results are doubtful; see the notes after them.", "values": {"conductivity_W_per_m_K": null}, "structure": {"cell": {"a": 13.609, "b": 7.878, "c": 6.465}, "sites": [["Li", "4a", 0, 0, 0], ["Li", "4c", 0.2335, 0.25, 0.5017], ["Zn", "4c", 0.4127, 0.25, 0.0909], ["Br", "4c", 0.0749, 0.25, 0.2505], ["Br", "4c", 0.4109, 0.25, 0.7228], ["Br", "8d", 0.1662, 0.5076, 0.7515]], "relaxed_in": "r²SCAN", "starting_structure": "a measured one from the Crystallography Open Database"}, "ground_state": {"method": "r²SCAN", "program": "dft", "energy_above_hull_meV_per_atom": 3, "magnetic_order": "none"}, "notes_on_the_results": {"notes": ["The conductivity isn't settled, since at 300 K the calculated widths of its phonons are on average 20.0% of their frequencies, counting none as over 100%, and we trust this perturbation theory only up to 8%. Without four-phonon scattering, whose calculated rates are unsure once they are so high, the mean width would be 12.3%. The fitted force constants give no imaginary phonon.", "The solution itself came to 0.59 W/(m K), as a mean over directions. That and the figures below may be far off, and count as no values. In our tests, crystals that were too anharmonic mostly came out at 0.4 to 0.9 times their measured conductivities, but CuI at 4 times. The force constants were fitted to the forces in 50 randomly displaced supercells, with Born charges found by perturbation theory with r²SCAN.", "By direction, the solution came to 0.45 W/(m K) along a, 0.57 along b and 0.75 along c.", "The heat capacity is 1.60 MJ/(m³ K). In displacements as large as classical thermal motion's, the cubic forces are 26% of the harmonic ones. The strongest bonds set that figure, which says little of a loosely held atom. Over all the modes, most of which carry little heat, the phonons' widths are on average 20.0% of their frequencies, and would be 12.3% without four-phonon scattering. Four-phonon collisions make 19% of the scattering of those that carry the heat.", "Half of the heat is carried by phonons below 29 cm⁻¹, and nine tenths below 65, in a spectrum that reaches 307. Half is carried by free paths of over 7.2 nm, in modes that hold 0.79% of the heat capacity. Half is carried by phonons that are faster than 1.6 km/s, and half by those that live longer than 3.5 ps. These medians follow whichever modes still carry the heat, so more scattering can raise them.", "By frequency, 25% of the heat is carried below 20 cm⁻¹, and from there, in steps of 10 cm⁻¹, the shares are 28, 17, 13, 5, 4, 2 and 1%, with 5% above 90. By branch, counted from the lowest at each wavevector, the first 6 carry 18, 26, 15, 9, 9 and 1%, and the other 78 together 21%.", "These are the 8 modes with the largest shares of the heat on this mesh of 189 wavevectors, each with its number of equivalent wavevectors, its frequency, speed and lifetime, and their joint share: branch 3 at q = (0, 0, 1/9), ×2, 21 cm⁻¹, 3.6 km/s, 14 ps, 5.4%; branch 2 at q = (0, 1/7, 1/9), ×4, 16 cm⁻¹, 1.9 km/s, 16 ps, 3.3%; branch 2 at q = (1/3, 1/7, 1/9), ×8, 22 cm⁻¹, 1.8 km/s, 8.3 ps, 3.3%; branch 2 at q = (1/3, 0, 1/9), ×4, 19 cm⁻¹, 1.9 km/s, 13 ps, 3.1%; branch 3 at q = (0, 1/7, 0), ×2, 18 cm⁻¹, 2.8 km/s, 12 ps, 2.9%; branch 3 at q = (0, 1/7, 1/9), ×4, 26 cm⁻¹, 3.1 km/s, 5.0 ps, 2.6%; branch 5 at q = (1/3, 1/7, 1/9), ×8, 33 cm⁻¹, 2.5 km/s, 3.0 ps, 2.2%; branch 4 at q = (1/3, 0, 0), ×2, 23 cm⁻¹, 2.7 km/s, 5.4 ps, 1.8%. The modes nearest Γ also stand for the longer waves that the mesh misses, so their shares, and those of the lowest frequencies, depend on the mesh. The four-phonon rates are sampled at random, so the lifetime and share of a mode that is scattered mostly that way can be far off.", "It would be 14% higher without four-phonon scattering, the same with one isotope of each element, and the same by relaxation times, which treat every collision as resisting the flow. Tunnelling between modes gives 45% of it, or 0.26 W/(m K), which is left out of the shares of the heat above. Our own correction for the longest sound waves, which phono3py's mesh samples poorly, gives 8% of the conductivity. In grains of 100 nm, whose walls scatter every phonon, it is 0.55 W/(m K), or 93% as much. That includes 0.26 W/(m K) of tunnelling, which was calculated again with the walls' scattering added to the modes' widths. Of the heat in those grains, tunnelling aside, half is carried below 31 cm⁻¹ and nine tenths below 69, and the lowest three branches carry 56%. With tunnelling, the conductivity within such a grain is 0.43 W/(m K) along a, 0.54 along b and 0.70 along c. Tunnelling isn't calculated again for the mean values without four-phonon scattering and with one isotope of each element, but is held at 0.26 W/(m K).", "By the fitted force constants, the lowest optical mode at Γ is 28 cm⁻¹, moving the atoms mostly along b, with 77% of its kinetic energy on Br (40% on Br3 and 21% on Br1) and 20% on Zn; and the lowest mode of the waves that double the cell, at q = (1/2, 0, 0), is 18 cm⁻¹, moving the atoms mostly along b, with 79% of its kinetic energy on Br (40% on Br3 and 20% on Br1) and 18% on Zn. Under 40 cm⁻¹ the fit can be off by tens of cm⁻¹, and can hide a weak instability. A mode can be low because its atoms are heavy, so these shares needn't show which atom is held most loosely.", "At 300 K its phonons are strongly damped. Heat then also shifts their frequencies, which is left out, and can change the value by a third or more.", "A separate calculation of its harmonic spectrum, by frozen waves, found no imaginary mode at its own wavevectors."]}, "run_times": {"this_property": ["Drawing of randomly displaced supercells: 2 s on 4 vCPUs (AMD EPYC).", "r²SCAN single point, 54 runs: from 7 s (112 atoms, 1 k-point) to 32 s (140 atoms, 4 k-points) on 16 vCPUs, summing to 12 min.", "r²SCAN DFPT permittivity and Born charges with their ground state (28 atoms, 18 k-points, further k-points of its own for the field's response): 22 s on 16 vCPUs (AMD EPYC).", "phono3py and FourPhonon, phonon Boltzmann transport with three-phonon scattering and randomly sampled four-phonon processes, after a fit of force constants to given forces (28 atoms, 189 three-phonon q-points): 5.1 min on 16 vCPUs (AMD EPYC).", "Together these used 4.8 vCPU-hours."]}}